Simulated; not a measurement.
{"formula": "La4MgCo", "space_group": "F-43m", "property": "orbital make-up of the electronic states", "method": {"name": "r²SCAN, with Löwdin's projections of the states", "program": "our DFT code", "known_error": "In our tests on 61 crystals, our DFT code and VASP agreed within 0.05 eV on a centre and 1 point on a share nine times in ten, but another choice of orbitals often changes a share by 10 to 60% of itself, and typically moves a centre by 0.1 eV, or by 0.3 for an early metal's d and 0.7 for a metal's p."}, "notes": ["Our DFT code projects the states on free atoms' orbitals, made orthogonal by Löwdin's method, and our own script averages over energy, so counts and shares are approximate.", "A shell's centre is the mean energy of the middle 80% of its filled states, over all its element's atoms, and its marks are the means around their 10% and 90% points. Its count includes its share of the bonds, so a formally empty shell has one too.", "Energies are from the Fermi level, and states are counted down to −12 eV, or −17 for La 5d. A shell may have gaps between its marks, so its centre is a mean and needn't be a level. Weight in a distant band can pull a mark far out, and the centre too.", "Densities of states are of both spins, and are converged to about 5%, except beside narrow peaks and in dips. Those at the Fermi level are averaged over about 0.1 eV, so beside a steep edge they take in its tail.", "The rest of the states lies in shells that aren't named, such as most elements' outer s, or in no orbital, as between the atoms. Most metals' empty p shells aren't projected on, so their neighbours' counts and shares take in part of that weight.", "The d shell of La is wide enough to take in part of the neighbours' states, so its weight in the filled states and at the Fermi level can be too high.", "The f shell of La is empty in the free atom, so its count is mixed in from other states, and its weight in the filled states and at the Fermi level depends much on the projection.", "The remaining notes are on the crystal's structure and ground state.", "r²SCAN puts the magnetic metals Cr, Fe and Co too low in energy beside many of their compounds, so one that has been made can seem unstable, most of all where that element is among its competing phases."], "values": {"filled_shells": {"La 5d": {"electrons_per_atom": 2.4, "centre_eV": -1.25, "lower_mark_eV": -2.7, "upper_mark_eV": -0.2}, "La 4f": {"electrons_per_atom": 0.1, "centre_eV": -0.98, "lower_mark_eV": -2.0, "upper_mark_eV": -0.2}, "Co 3d": {"electrons_per_atom": 7.9, "centre_eV": -1.44, "lower_mark_eV": -1.9, "upper_mark_eV": -0.8}}, "states_at_the_fermi_level_per_eV_per_atom": 0.93, "mean_states_per_eV_per_atom_in_ranges_from_the_fermi_level": {"−1.5 to 0 eV": 1.37, "−0.3 to 0 eV": 1.07, "0 to 0.3 eV": 0.89, "0 to 1.5 eV": 1.38}, "shares_at_the_fermi_level_percent": {"La 5d": 68, "Co 3d": 10, "La 4f": 6, "the rest": 16}, "states_at_the_fermi_level_per_eV_per_atom_of_its_element": {"La 5d": 0.96, "La 4f": 0.083, "Co 3d": 0.58}}, "structure": {"cell": {"a": 14.185}, "sites": [["La", "16e", 0.0933, 0.0933, 0.0933], ["La", "24f", 0.3089, 0, 0], ["La", "24g", 0.5624, 0.25, 0.25], ["Mg", "16e", 0.3275, 0.3275, 0.3275], ["Co", "16e", 0.8898, 0.8898, 0.8898]], "relaxed_in": "r²SCAN", "starting_structure": "a calculated one from the Materials Project"}, "ground_state": {"method": "r²SCAN", "program": "our DFT code", "energy_above_hull_meV_per_atom": 19, "magnetic_order": "none"}, "notes_on_the_results": {"notes": ["Within 1.5 eV of the Fermi level the density of states, per eV and atom and averaged over about 0.1 eV, is highest (2.34) at the lower end of that range. Within 1.5 eV of the Fermi level it is lowest (0.85) at −0.35 eV."]}, "run_times": {"this_property": ["Our DFT code, r²SCAN single point with density of states (24 atoms, 5×5×5 k-mesh, 8×8×8 k-mesh for the density of states): 95 s on 16 vCPUs (AMD EPYC)."]}}